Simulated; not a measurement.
{"formula": "Y2MnCo", "space_group": "R3m", "property": "magnetic moments under pressure", "method": {"name": "r²SCAN+rVV10, from cells of slightly less and more volume with the shape and atoms relaxed, at 0 K", "program": "dft", "known_error": "In our tests of r²SCAN on three strongly magnetic metals, the net moment's fall with pressure was within 12% of the measured one in two of them, but three times too small in YFe₂, and in 29 crystals whose d ln m/d ln V was 1 or more, another meta-GGA found no magnetic order in half, and typically differed by a factor of two in the rest."}, "notes": ["Its molecules, chains or layers are only weakly bound to one another, so the modulus, and any slope per GPa, is rough.", "The remaining notes are on the crystal's structure and ground state.", "r²SCAN puts the magnetic metals Cr, Fe and Co too low in energy beside many of their compounds, so one that has been made can seem unstable, most of all where that element is among its competing phases.", "r²SCAN+rVV10 can give a metal moments that are too large, or that the real one lacks, and can choose the wrong order."], "caution": "Some of these results are doubtful; see the notes after them.", "structure": {"cell": {"a": 3.894, "c": 21.246}, "sites": [["Y", "3a", 0, 0, 0], ["Y", "3a", 0, 0, 0.1825], ["Mn", "3a", 0, 0, 0.4232], ["Co", "3a", 0, 0, 0.7634]], "relaxed_in": "r²SCAN+rVV10", "starting_structure": "a calculated one from the Alexandria database"}, "values": {"log_moment_slope_with_log_volume": null, "hydrostatic_bulk_modulus_GPa": 52.4}, "ground_state": {"method": "r²SCAN+rVV10", "program": "dft", "energy_above_hull_meV_per_atom": 147, "magnetic_order": "antiferromagnetic"}, "notes_on_the_results": {"notes": ["With 2% less and more volume (steps of 0.02 in ln V), and the shape and atoms relaxed, in the same magnetic order, the pressure changes by +1.02 and −1.07 GPa, which is a bulk modulus of 52.4 GPa. Each 1% of volume changes a by 0.26% and c by 0.48%.", "The integral of the spin density's size, which is 1.17 μB per atom, changes by −2.79% when squeezed and by +1.29% when stretched. Those make no single slope, as where the spin state changes. The squeezed side alone gives a d ln m/d ln V of 1.40 and the stretched side 0.64, and neither counts as a result."]}, "run_times": {"this_property": ["r²SCAN+rVV10 relaxation in a fixed cell, 7 runs (8 atoms, 675 k-points, spin-polarised): from 12 s (1 step) to 1.8 min (4 steps) on 16 vCPUs, summing to 7.5 min."]}}